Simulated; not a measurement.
{"formula": "InGa2F9", "space_group": "P321", "property": "infrared spectrum", "method": {"name": "r²SCAN, from the harmonic vibrations at Γ and the Born charges", "program": "our DFT code", "known_error": "In our tests of r²SCAN on 200 measured infrared and Raman lines of 41 crystals, half of the frequencies were within 1.6% and nine in ten within 7%, soft ones worst, but no intensity was compared with a measurement."}, "notes": ["By symmetry, the optical modes are 5A1, seen in Raman spectra alone; 6A2, seen in infrared spectra alone; and 11E, seen in both Raman and infrared spectra.", "Only a few kinds of bond are examined in naming a mode's motion, so it may also stretch others.", "The lines are at their harmonic, transverse frequencies. Stability away from Γ wasn't calculated. Intensities are areas, averaged over directions and for a mole of the formula as it's written. A relative one has the largest as 100, and is null where symmetry forbids the line. Brackets give the direction of the field that is absorbed. Only the main shares of the kinetic energy are given.", "The remaining notes are on the crystal's structure and ground state.", "The gap of a halide in r²SCAN is typically 25 to 35% too narrow, by our tests."], "values": {"infrared_active_lines": 17, "strongest_line_cm-1": 554, "its_intensity_km_per_mol": 947, "total_intensity_km_per_mol": 3109, "highest_polar_longitudinal_frequency_cm-1": 655, "lines": [{"frequency_cm-1": 94, "symmetry": "E (⊥ c)", "relative_intensity": 0, "raman_active": true, "kinetic_energy": "F 86%"}, {"frequency_cm-1": 143, "symmetry": "E (⊥ c)", "relative_intensity": 1, "raman_active": true, "kinetic_energy": "F 89%"}, {"frequency_cm-1": 154, "symmetry": "A2 (∥ c)", "relative_intensity": 5, "raman_active": false, "kinetic_energy": "F 67%, In 30%"}, {"frequency_cm-1": 163, "symmetry": "E (⊥ c)", "relative_intensity": 17, "raman_active": true, "kinetic_energy": "F 62%, In 35%"}, {"frequency_cm-1": 199, "symmetry": "E (⊥ c)", "relative_intensity": 1, "raman_active": true, "kinetic_energy": "F 69%, Ga 20%"}, {"frequency_cm-1": 204, "symmetry": "A1", "relative_intensity": null, "raman_active": true, "kinetic_energy": "F 65%, Ga 35%"}, {"frequency_cm-1": 217, "symmetry": "E (⊥ c)", "relative_intensity": 26, "raman_active": true, "kinetic_energy": "F 59%, Ga 40%"}, {"frequency_cm-1": 218, "symmetry": "A2 (∥ c)", "relative_intensity": 39, "raman_active": false, "kinetic_energy": "F 72%, Ga 25%"}, {"frequency_cm-1": 221, "symmetry": "A1", "relative_intensity": null, "raman_active": true, "kinetic_energy": "F 100%"}, {"frequency_cm-1": 266, "symmetry": "A2 (∥ c)", "relative_intensity": 0, "raman_active": false, "kinetic_energy": "F 81%"}, {"frequency_cm-1": 279, "symmetry": "A1", "relative_intensity": null, "raman_active": true, "kinetic_energy": "F 98%"}, {"frequency_cm-1": 301, "symmetry": "E (⊥ c)", "relative_intensity": 20, "raman_active": true, "kinetic_energy": "F 84%, Ga 15%"}, {"frequency_cm-1": 315, "symmetry": "E (⊥ c)", "relative_intensity": 0, "raman_active": true, "kinetic_energy": "F 79%"}, {"frequency_cm-1": 336, "symmetry": "A2 (∥ c)", "relative_intensity": 0, "raman_active": false, "kinetic_energy": "F 56%, In 24%, Ga 20%"}, {"frequency_cm-1": 338, "symmetry": "E (⊥ c)", "relative_intensity": 32, "raman_active": true, "kinetic_energy": "F 53%, Ga 44%"}, {"frequency_cm-1": 347, "symmetry": "A1", "relative_intensity": null, "raman_active": true, "kinetic_energy": "Ga 54%, F 46%"}, {"frequency_cm-1": 435, "symmetry": "E (⊥ c)", "relative_intensity": 7, "raman_active": true, "kinetic_energy": "F 95%", "motion": "stretches Ga–F"}, {"frequency_cm-1": 483, "symmetry": "E (⊥ c)", "relative_intensity": 5, "raman_active": true, "kinetic_energy": "F 92%", "motion": "stretches Ga–F"}, {"frequency_cm-1": 548, "symmetry": "A2 (∥ c)", "relative_intensity": 74, "raman_active": false, "kinetic_energy": "F 88%", "motion": "stretches Ga–F"}, {"frequency_cm-1": 554, "symmetry": "E (⊥ c)", "relative_intensity": 100, "raman_active": true, "kinetic_energy": "F 90%", "motion": "stretches Ga–F"}, {"frequency_cm-1": 642, "symmetry": "A1", "relative_intensity": null, "raman_active": true, "kinetic_energy": "F 92%", "motion": "stretches Ga–F"}, {"frequency_cm-1": 650, "symmetry": "A2 (∥ c)", "relative_intensity": 0, "raman_active": false, "kinetic_energy": "F 96%", "motion": "stretches Ga–F"}]}, "structure": {"cell": {"a": 5.001, "c": 7.007}, "sites": [["In", "1a", 0, 0, 0], ["Ga", "2d", "1/3", "2/3", 0.3469], ["F", "3f", 0.6174, 0, 0.5], ["F", "6g", 0.0504, 0.3457, 0.1871]], "relaxed_in": "r²SCAN", "starting_structure": "a calculated one, made by putting other elements into a structure from the Materials Project or the Crystallography Open Database and relaxing it with the learned potential PET-OMat"}, "ground_state": {"method": "r²SCAN", "program": "our DFT code", "energy_above_hull_meV_per_atom": 25, "magnetic_order": "none"}, "repeats": [{"of": "the infrared spectrum", "report": ["Where the record gives no value, any figure that this repeat has for it isn't a value either.", "The force constants were calculated again, by displacements in VASP with r²SCAN, on the first calculation's structure, with no atom relaxed again. The highest mode lies at 657 cm⁻¹. The line at 554 cm⁻¹ moves to 560. The strengths rest on Born charges from finite fields in VASP with r²SCAN. The strongest line, at 560 cm⁻¹ and of symmetry E, has 951 km/mol for each formula unit. All the infrared modes together have 3095, or 20.39 km/mol for each Å³. The strongest has 31% of the whole spectrum's strength."]}], "notes_on_the_results": {"notes": ["The Born charges, as means over directions and each element's atoms, are 3.26 for In, 3.22 for Ga and −1.08 for F. A line's dipole needn't follow from the mean Born charges, since their principal values run from −1.80 to −0.70 for F."]}, "run_times": {"this_property": ["Our DFT code, r²SCAN DFPT Γ-point phonons, permittivity and Born charges with their ground state (12 atoms, 72 k-points, further k-points of its own for the field's response): 18 s on 16 vCPUs (AMD EPYC)."]}}